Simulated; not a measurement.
{"formula": "Hf2GaC", "space_group": "P6_3/mmc", "property": "surface energy and work function", "of": {"face": "(0 0 0 1)", "terminations": ["Hf, with C at 1.24 Å beneath it as cut", "Ga, with Hf at 2.24 Å beneath it as cut"]}, "method": {"name": "r²SCAN on a slab", "program": "dft", "known_error": "In our r²SCAN tests, work functions were 0.2 eV too low on average and up to 0.7 (37 faces of 16 crystals), and five elements' mean surface energies within 21% of measurement; compounds' are untested."}, "notes": ["The surface stress is rough: in our test on one face of a metal, it went from 0.8 to 1.9 N/m with the mesh and the thickness.", "The cut breaks 32.2 Hf–Ga (2.93 Å) bonds per nm², for the two new faces together.", "The slab's two sides differ, so its energy and stress are their means, and any pair of numbers is in the order of the terminations.", "The slab is bare and stoichiometric. A learned potential (PET-OMat) chose its cut and starting positions, from which r²SCAN relaxed it, with its middle held. A reconstruction may have been missed, and no other thickness was tried.", "The values leave out spin–orbit coupling."], "structure": {"cell": {"a": 3.279, "c": 13.929}, "sites": [["Hf", "4f", "1/3", "2/3", 0.5894], ["Ga", "2c", "1/3", "2/3", 0.25], ["C", "2a", 0, 0, 0]], "relaxed_in": "r²SCAN", "starting_structure": "a calculated one, made by putting other elements into a structure from the Materials Project or the Crystallography Open Database and relaxing it with the learned potential PET-OMat", "slab": {"atoms": 8, "thickness_A": 13.9, "surface_cell": {"a": 3.28, "b": 3.28, "gamma": 120.0}}}, "values": {"mean_surface_energy_J_per_m2": 2.2, "work_function_eV": [4.7, 4.45], "mean_tensile_surface_stress_averaged_over_directions_N_per_m": 2.9, "outer_atoms_move_out_from_slab_middle_A": [{"Hf": 0.01}, {"Ga": -0.04}]}, "ground_state": {"method": "r²SCAN", "program": "dft", "energy_above_hull_meV_per_atom": 20, "magnetic_order": "none"}, "run_times": {"this_property": ["The learned potential PET-OMat, first guess at the structure, which DFT may not use (8 atoms): 9 s on 4 vCPUs (Intel Xeon).", "The learned potential PET-OMat, screening and relaxations of candidate slabs, 3 runs (at most 112 atoms): from 66 s (1 face) to 4.3 min (13 faces) on 16 vCPUs (AMD EPYC), summing to 7.1 min.", "r²SCAN relaxation in a fixed cell, 2 runs (cell with vacuum): 25 s (8 atoms, 121 k-points, 5 steps) and 2.4 min (32 atoms, 33 k-points, 6 steps) on 4 vCPUs (Intel Xeon).", "r²SCAN relaxation in a fixed cell (32 atoms, 33 k-points, cell with vacuum, 6 steps): 2.8 min on 16 vCPUs (AMD EPYC).", "r²SCAN single point, 5 runs: from 23 s (8 atoms, 289 k-points, cell with vacuum) to 2.4 min (32 atoms, 68 k-points, cell with vacuum) on 4 vCPUs, summing to 5.4 min.", "r²SCAN single point (32 atoms, 68 k-points, cell with vacuum): 6 s on one H100 GPU.", "r²SCAN relaxation in a fixed cell (64 atoms, 18 k-points, cell with vacuum, 6 steps): 4.2 min on 16 vCPUs (Intel Xeon).", "r²SCAN single point, 2 runs: 88 s (16 atoms, 864 k-points) and 4.8 min (64 atoms, 36 k-points, cell with vacuum) on 16 vCPUs (Intel Xeon).", "Together these used 6.0 vCPU-hours and 6 s of an H100.", "These runs were for 4 cuts of its faces together."]}}